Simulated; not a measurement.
{"formula": "Mg2CdO3", "space_group": "Cc", "property": "Seebeck coefficient against doping and temperature", "of": {"carriers": "holes"}, "method": {"name": "Boltzmann equation at a constant relaxation time, on r²SCAN's bands with spin–orbit coupling", "program": "The DFT code and BoltzTraP2 26.3.1", "known_error": "In our only tests with gaps over 1 eV in r²SCAN, on three oxides and TiCoSb, whose gaps reach 2.2 eV, it fell short of all 14 measured coefficients, typically by a third."}, "notes": ["BoltzTraP2 interpolated the bands from 227 k-points that symmetry leaves distinct, and misses further points near the edges by about 1 meV.", "Each mass is that of one parabolic band with as many holes and the same conductivity or Seebeck coefficient.", "The values without an axis are for grains of all orientations side by side. In so low a symmetry the axes are the conductivity's principal ones, which are found anew at each doping and temperature.", "While one sign of carrier conducts, the coefficient depends on how the relaxation time changes with energy, and not on its length. The second set of values has scattering in proportion to the density of states, which in doped crystals missed measurements by more, nearly always falling short, and sometimes had the wrong sign.", "Doping only moves the Fermi level in the static crystal's bands, which is crude at 10²¹ per cm³. Phonon drag and polarons are left out, and whether the crystal can be so doped or so heated isn't calculated.", "The remaining notes are on the crystal's structure and ground state.", "The gap of an oxide of Zn, Cd, In or tetravalent Sn in r²SCAN is often half the real one."], "caution": "Some of these results are doubtful; see the notes after them.", "values": {"net_doping_per_cm3": [1e+18, 1e+19, 1e+20, 1e+21], "seebeck_coefficient_microvolt_per_K": {"300 K": [736, 538, 341, 154], "600 K": [811, 612, 414, 219], "900 K": [856, 657, 459, 263]}, "seebeck_coefficient_with_scattering_by_density_of_states_microvolt_per_K": {"300 K": [672, 474, 279, 108], "600 K": [771, 572, 375, 186], "900 K": [821, 623, 425, 230]}, "seebeck_coefficient_by_axis_microvolt_per_K": {"best conducting": {"300 K": [738, 540, 343, 158], "600 K": [805, 607, 408, 211], "900 K": [835, 637, 438, 239]}, "second": {"300 K": [721, 523, 325, 133], "600 K": [804, 605, 408, 217], "900 K": [875, 677, 480, 289]}, "third": {"300 K": [759, 561, 364, 176], "600 K": [871, 673, 475, 285], "900 K": [936, 737, 539, 344]}}, "conductivity_over_relaxation_time_1e18_per_ohm_m_s": {"300 K": [0.0057, 0.057, 0.56, 5.0], "600 K": [0.004, 0.04, 0.4, 3.7], "900 K": [0.0032, 0.032, 0.32, 3.0]}, "conductivity_over_relaxation_time_by_axis_1e18_per_ohm_m_s": {"best conducting": {"300 K": [0.012, 0.12, 1.2, 11], "600 K": [0.0087, 0.087, 0.87, 8.1], "900 K": [0.0065, 0.065, 0.65, 6.1]}, "second": {"300 K": [0.0035, 0.035, 0.34, 2.7], "600 K": [0.0022, 0.022, 0.21, 1.9], "900 K": [0.0018, 0.018, 0.18, 1.7]}, "third": {"300 K": [0.0012, 0.012, 0.12, 1.1], "600 K": [0.0011, 0.011, 0.11, 1.1], "900 K": [0.0012, 0.012, 0.12, 1.3]}}, "fermi_level_below_the_valence_band_top_eV": {"300 K": [-0.16, -0.1, -0.04, 0.03], "600 K": [-0.38, -0.26, -0.14, -0.01], "900 K": [-0.62, -0.44, -0.26, -0.08]}, "conductivity_mass_in_electron_masses": {"300 K": [5.0, 5.0, 5.0, 5.7], "600 K": [7.0, 7.0, 7.1, 7.6], "900 K": [8.9, 8.9, 8.9, 9.3]}, "seebeck_mass_in_electron_masses": {"300 K": [6.6, 6.6, 6.6, 6.4], "600 K": [5.8, 5.8, 5.8, 5.7], "900 K": [5.5, 5.5, 5.5, 5.4]}, "highest_power_factor_over_relaxation_time_1e10_W_per_m_K2_s": {"300 K": 12, "600 K": 18, "900 K": 21}, "doping_at_that_power_factor_per_cm3": {"300 K": 8e+20, "600 K": 1e+21, "900 K": 1e+21}, "seebeck_coefficient_at_that_power_factor_microvolt_per_K": {"300 K": 172, "600 K": 219, "900 K": 263}, "gap_of_these_bands_eV": 2.23}, "structure": {"cell": {"a": 5.773, "b": 10.069, "c": 5.73, "beta": 108.78}, "sites": [["Mg", "4a", 0, 0.0827, 0], ["Mg", "4a", 0.0006, 0.2448, 0.4994], ["Cd", "4a", 0.0028, 0.4135, 0.0071], ["O", "4a", 0.3568, 0.0992, 0.1043], ["O", "4a", 0.362, 0.2666, 0.6335], ["O", "4a", 0.4041, 0.4187, 0.1359]], "relaxed_in": "r²SCAN", "starting_structure": "a calculated one from the Alexandria database"}, "ground_state": {"method": "r²SCAN", "program": "dft", "energy_above_hull_meV_per_atom": 126, "magnetic_order": "none"}, "notes_on_the_results": {"notes": ["The bands have a gap of 2.23 eV, against a gap of 2.24 eV without spin–orbit coupling.", "Within 0.3 eV of their top, the valence bands have maxima at the zone-boundary point k = (0, 1, 0) (one valley), at Γ (one valley, 0.16 eV lower), at Γ (one valley, 0.20 eV lower) and at the zone-boundary point k = (0, 0, 0.5) (one valley, 0.22 eV lower). Here k is in the reciprocal axes of the conventional cell. Valleys with a barrier of under 15 meV between them count as one.", "The highest power factor is sought among the dopings of 10¹⁷ to 10²¹ per cm³ that give the coefficient the carriers' own sign, and leave the Fermi level within 0.5 eV of the gap. At 600 and 900 K it is still rising at one of those limits.", "The remaining notes are on the crystal's structure and ground state.", "Another structure of this formula, one from OQMD in space group P-3m1, lies 72 meV per atom below the crystal."]}, "run_times": {"this_property": ["r²SCAN+SOC single point with band energies, 3 runs (12 atoms, 4×4×4 k-mesh): from 17 s (bands at 42 k-points) to 41 s (bands at 88 k-points) on 16 vCPUs (Intel Xeon), summing to 90 s.", "BoltzTraP2, band interpolation and Boltzmann transport (12 atoms, 22 bands, 227 irreducible k-points): 10 s on 4 vCPUs (AMD EPYC).", "BoltzTraP2, band interpolation and search for valleys (12 atoms, 22 bands, 227 irreducible k-points): 4 s on 4 vCPUs (AMD EPYC).", "Together these used 25 vCPU-minutes."]}}